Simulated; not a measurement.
{"formula": "SnO", "space_group": "P4/nmm", "property": "a dopant's or impurity's charge states, levels and formation energy", "of": {"defect": "interstitial B"}, "series": ["Guests between the atoms in SnO (P4/nmm)", "B between the atoms in different crystals"], "results": {"r²SCAN+rVV10": {"method": {"name": "r²SCAN+rVV10 supercell at one k-point, searched from several starting structures in PBEsol, corrected for its size, and set against HSE06's band edges, with the energies of the states that are stable or nearly so from a larger supercell of 100 atoms at four k-points", "program": "VASP 6.6.1 for the supercells and the alignment of the band edges, and our DFT code for the host's permittivities, gap in HSE06 and competing phases, with our own scripts for the search, the relaxations and the size correction", "known_error": "As it's run here, against 10 measured levels of interstitials (all in Si or Ge), this method was 0.08 eV off on average, or 7% of the gap (18% at worst), where guessing mid-gap is 27% off. Any that it didn't find in the gap (2) count as at its edge. That passed our mark. For impurities of all sorts it missed our pass mark in Ge, since it lacked over a fifth of the levels and it often mistook the change from one guest to another: 29 levels were 24% of the gap off on average, and mostly too high. The tests of the method as it's run here weren't blind: the calculation, and our rules for which values count, were refined after results on those cases had been seen, though nothing was fitted to them. Formation energies were checked only for 8 interstitial 3d metals in Si, and were 0.43 eV (16%) from measured ones on average, and mostly too low.", "formation_energies": "They are VASP's, all lowered by 0.03 eV, which is our DFT code's difference from it on single points at a charge of +1, each with its own elements. That is because VASP's PAW files here are lighter."}, "values": {"host_band_gap_in_HSE06_eV": 0.27, "stable_charges": [1, 0], "transition_levels": [{"charges": "+1/0", "rests_on": "a hydrogen-like model with r²SCAN's band mass", "above_valence_band_eV": 0.26, "below_conduction_band_eV": 0.01, "kind": "shallow donor"}], "formation_energy_with_fermi_level_at_valence_band_top_eV": {"+3": 4.12, "+1": 3.46, "0": 3.72}, "formation_energy_with_fermi_level_in_mid_gap_eV": 3.6, "growth_for_these_energies": {"favours_the_defect": "most", "chemical_potentials_from_elements_at_0_K_eV": {"B": -2.13}, "in_equilibrium_with": ["the phases into which the crystal would decompose, in its place", "elemental Sn", "solid SnO₂ from the Materials Project", "solid SnB₄O₇ from the Materials Project"]}}, "bader_charges": {"method": "Bader's partition of r²SCAN+rVV10's density in our DFT code, on VASP's structures and spins, in units of e. They are usually much smaller than formal charges.", "by_the_cell's_charge": {"+1": {"guest": 1.42, "nearest_neighbours": [{"element": "O", "count": 2, "mean_charge": -1.52, "in_the_perfect_crystal": -1.33}]}}}, "second_code": {"method": "Our DFT code repeated the stable states in r²SCAN+rVV10 as single points on VASP's structures and spins, with its own PAW files and its own energies of the elements. It then searched each for a lower electronic state, with the spin free and the atoms held. The structures, the band edges, any change in a larger supercell and any hydrogen-like estimate are taken from the first calculation, so those aren't checked.", "formation_energy_from_the_elements_in_mid_gap": {"VASP_eV": 1.5, "dft_eV": 1.47, "difference_as_percent": -2.0}, "search_by_charge": {"+1": "It found no state more than 0.05 eV lower."}}}, "HSE06": {"method": {"name": "HSE06 supercell at one k-point, with the atoms relaxed from where r²SCAN+rVV10 left them after a search in PBEsol, and corrected for its size, with r²SCAN+rVV10's changes of energy in a larger supercell of 100 atoms at four k-points", "program": "Our DFT code, after the semilocal runs in VASP 6.6.1, with our own scripts for the search, the relaxations and the size correction", "known_error": "As it's run here, against 9 measured levels of interstitials (all in Si or Ge), this method was 0.13 eV off on average, or 12% of the gap (28% at worst), where guessing mid-gap is 26% off. Any that it didn't find in the gap (2) count as at its edge. That missed our pass mark, since it lacked over a fifth of the levels. It gave no value for 1 more. For impurities of all sorts it missed our pass mark in Ge, since it lacked over a fifth of the levels and it often mistook the change from one guest to another: 30 levels were 24% of the gap off on average, and mostly too high. The tests of the method as it's run here weren't blind: the calculation, and our rules for which values count, were refined after results on those cases had been seen, though nothing was fitted to them."}, "values": {"host_band_gap_eV": 0.33, "stable_charges": [1, 0], "transition_levels": [{"charges": "+1/0", "rests_on": "a hydrogen-like model with r²SCAN's band mass", "above_valence_band_eV": 0.32, "below_conduction_band_eV": 0.01, "kind": "shallow donor"}]}}, "DD-RSH-CAM": {"method": {"name": "DD-RSH-CAM supercell at one k-point, with the atoms relaxed from where r²SCAN+rVV10 left them after a search in PBEsol, and corrected for its size, with r²SCAN+rVV10's changes of energy in a larger supercell of 100 atoms at four k-points", "program": "Our DFT code, after the semilocal runs in VASP 6.6.1, with our own scripts for the search, the relaxations and the size correction", "known_error": "As it's run here, against 9 measured levels of interstitials (all in Si or Ge), this method was 0.23 eV off on average, or 20% of the gap (54% at worst), and mostly too high, where guessing mid-gap is 26% off. Any that it didn't find in the gap (2) count as at its edge. That missed our pass mark, since it lacked over a fifth of the levels. It gave no value for 1 more. For impurities of all sorts it missed our pass mark in Ge, since it lacked over a fifth of the levels and it often mistook the change from one guest to another: 30 levels were 23% of the gap off on average, and mostly too high. The tests of the method as it's run here weren't blind: the calculation, and our rules for which values count, were refined after results on those cases had been seen, though nothing was fitted to them."}, "values": {"host_band_gap_eV": 0.56, "stable_charges": [1, 0], "further_charges_may_be_stable": true, "transition_levels": [{"charges": "+1/0", "rests_on": "a hydrogen-like model with r²SCAN's band mass", "above_valence_band_eV": 0.55, "below_conduction_band_eV": 0.01, "kind": "shallow donor"}]}}}, "agreement": "The functionals r²SCAN+rVV10, HSE06 and DD-RSH-CAM agree that this defect can turn positive (a donor level), and that it is stable at a charge of +1 and 0. A level counts here however deep it is, and needn't dope the crystal. Further charges may be stable in DD-RSH-CAM. The one level that can be compared is (+1/0): r²SCAN+rVV10, HSE06 and DD-RSH-CAM make it shallow by the same hydrogen-like model, and differ by 2% of the gap. These results aren't independent: the hybrids start from r²SCAN+rVV10's structures and spins, or from each other's, and try no other charge, and r²SCAN+rVV10 takes HSE06's band edges.", "formation_energy_from_the_elements_in_mid_gap": {"about": "The guest comes from its element at 0 K, and any atom that it replaces returns to its own, so no compound limits their chemical potentials. The Fermi level is in the middle of HSE06's gap, and each method has its own lowest charge there. The elements have r²SCAN's structures and magnetic orders in each method, but for weak moments and moves worth under 0.05 eV, and any change that r²SCAN found in a larger supercell is added in each. Unless it's noted otherwise, the r²SCAN and rev-vdW-DF2 values are VASP's, shifted by our DFT code's difference from it on single points in r²SCAN. The HSE06 value comes from the same code and supercells as its levels, with no dispersion forces. The rev-vdW-DF2 value comes from single points in VASP on r²SCAN's structures and spins, at each charge within 0.5 eV of the lowest in r²SCAN. HSE06's and rev-vdW-DF2's formation energies haven't been checked against measurements.", "r²SCAN+rVV10": {"program": "VASP, shifted towards our DFT code", "charge": 1, "energy_eV": 1.47}, "HSE06": {"program": "our DFT code", "charge": 1, "energy_eV": 1.4, "by_charge_with_fermi_level_at_valence_band_top_eV": {"+1": 1.23}}, "rev-vdW-DF2": {"program": "VASP, shifted towards our DFT code", "charge": 1, "energy_eV": 1.43}, "agreement": {"on_the_sign": "they agree", "spread_eV": 0.07, "spread_as_percent_of_the_mean_size": 5}}, "explaining_quantities": {"about": "These are for the first supercell, and the charges that came out stable, except those whose energy is only an estimate. Each functional relaxes from the last one's structure, and stops once it's predicted to gain under 8 meV more (16 in r²SCAN, after its first step), so distances may be a few hundredths of an Å off its own minimum, or still the last one's. One k-point can split bonds that should be equal, by as much as 6% for a soft centre in a narrow gap, and so a splitting of that size doesn't show a real distortion. A guest's move off its site may be false too. Orbitals are Kohn–Sham ones at the supercell's one k-point, which misses the band edges, and count from that functional's own valence-band top with no correction for the cell's charge, so they aren't transition levels. The nearest atoms needn't all be bonded.", "host_band_edges_on_r²SCAN+rVV10's_structure_with_the_mean_potentials_aligned": {"r²SCAN+rVV10": {"valence_band_top_eV": 0.0, "conduction_band_bottom_eV": 0.03}, "HSE06": {"valence_band_top_eV": -0.16, "conduction_band_bottom_eV": 0.11}}, "host_static_permittivity_in_r²SCAN_principal_values": [12.6, 22.2, 22.2], "r²SCAN+rVV10": {"moments_and_shares": "within VASP's atomic spheres", "by_charge": {"+1": {"nearest_atoms_Å": {"O": [1.37, 1.37], "Sn": [2.17, 2.65]}, "largest_move_of_a_host_atom_Å": 0.73, "the_cell's_moment_μB": 0, "highest_filled_orbital": {"eV": -0.2, "percent_on_the_guest": 4}, "lowest_empty_orbital": {"eV": 0.86, "percent_on_the_guest": 0}}}}, "HSE06": {"moments_and_shares": "Hirshfeld's and Voronoi's, in our DFT code", "by_charge": {"+1": {"nearest_atoms_Å": {"O": [1.36, 1.36], "Sn": [2.18, 2.63]}, "largest_move_of_a_host_atom_Å": 0.74, "the_cell's_moment_μB": 0, "highest_filled_orbital": {"eV": -0.25, "percent_on_the_guest": 4}, "lowest_empty_orbital": {"eV": 1.25, "percent_on_the_guest": 1}}}}, "DD-RSH-CAM": {"moments_and_shares": "Hirshfeld's and Voronoi's, in our DFT code", "by_charge": {"+3": {"is_settled": false, "nearest_atoms_Å": {"O": [1.33, 1.33], "Sn": [2.2, 2.67]}, "largest_move_of_a_host_atom_Å": 0.89, "the_cell's_moment_μB": 0, "highest_filled_orbital": {"eV": -0.55, "percent_on_the_guest": 3}, "lowest_empty_orbital": {"eV": 1.01, "percent_on_the_guest": 9}}, "+1": {"nearest_atoms_Å": {"O": [1.35, 1.35], "Sn": [2.17, 2.62]}, "largest_move_of_a_host_atom_Å": 0.74, "the_cell's_moment_μB": 0, "highest_filled_orbital": {"eV": -0.21, "percent_on_the_guest": 5}, "lowest_empty_orbital": {"eV": 1.49, "percent_on_the_guest": 1}}}}}, "structure": {"host": {"relaxed_in": "r²SCAN+rVV10", "relaxed_by": "our DFT code", "origin_choice": 2, "cell": {"a": 3.795, "c": 4.767}, "sites": [["Sn", "2c", 0.25, 0.25, 0.2403], ["O", "2a", 0.75, 0.25, 0]], "starting_structure": "a measured one from the Crystallography Open Database"}, "defect_in_r²SCAN+rVV10": {"supercell_vectors_Å": [[7.589, -3.795, 4.767], [3.795, 7.589, -4.767], [-3.795, 7.589, 4.767]], "the_16_nearest_atoms_from_the_guest_by_charge_Å": {"+1": [["O", -0.46, -1.17, 0.54], ["O", 1.09, 0.59, 0.58], ["Sn", -1.21, 1.12, -1.4], ["Sn", 1.42, -1.44, 1.71], ["O", -2.72, 0.7, 0.15], ["O", -0.83, 2.74, 0.12], ["O", 2.92, -1.17, 0.16], ["Sn", 2.92, 0.76, -0.98], ["Sn", 1.01, 2.75, 1.39], ["Sn", -0.73, -3.11, -0.83], ["Sn", -2.73, -1.1, 1.48], ["O", 1.16, -3.18, 0.37], ["Sn", 1.0, -1.11, -3.36], ["O", 2.81, 2.64, 0.19], ["O", -2.58, -2.92, 0.29], ["Sn", -2.72, 2.64, 1.34]]}}}, "notes": {"on all the methods": ["Charges from +3 to −1 were calculated, in a supercell of 48 atoms whose images lie 9.7 Å apart. There, at one mean-value k-point, away from Γ, VASP relaxed 43 defect structures with PBEsol, and then, with r²SCAN+rVV10, the best at each charge that the defect held. A relaxation stops, often at its first step in the second functional, once it is predicted to gain under 4 meV more in the first or 8 meV in the second (16 after its first step), and that gain is counted. One that runs out of steps may have up to 50 meV left. The size correction (after Kumagai and Oba) uses a static permittivity of 13 to 22 by axis. That permittivity may not be converged. Of the structures in PBEsol, 12 began from random places, at a charge of +1. Where PBEsol left other forms near the best there, the lowest few were relaxed in r²SCAN+rVV10 too. Last, three in PBEsol began from the best structure of a nearby charge. That stage, with its finds carried to nearby charges, lowered the first supercell's own state by 0.06 eV at +1.", "Only its likeliest places and some random ones were calculated, so a lower one may have been missed.", "A guest that takes a host atom's site, and leaves that atom between the others, can count as this defect too, but the search often misses such forms. The values aren't compared with those of the two as separate defects, which may cost less.", "With so narrow a gap in r²SCAN the bands are far from parabolic, so the band mass is rough, and so is a shallow level's depth.", "Only the nearest neighbours are listed, so longer bonds may be left out.", "Every value leaves out spin–orbit coupling.", "The host was relaxed with its symmetry kept. On a coarser k-mesh that both codes took, VASP's gap with the supercell's PAW files differs from our DFT code's in HSE06 by +0.017 eV (+6.2%), and in DD-RSH-CAM by +0.030 eV (+8.4%).", "DD-RSH-CAM's share of exact exchange comes from the electronic permittivity in r²SCAN, and wasn't made self-consistent. Fitted to the screening in the random-phase approximation on r²SCAN's bands, its inverse range is 1.30 Å⁻¹.", "The search can still miss a lower structure. In 91 settled defects of a random sample, twelve further random starting structures at each charge that they held lowered the least energy at some Fermi level by over 0.1 eV in 11, in r²SCAN's first supercell. The median of those falls was 0.4 eV (17% of the gap), and the largest 1.9 eV. Counting unstable charges too, 27 of 424 states fell by over 0.1 eV. This record's values include no such further random structures.", "At a charge of +1, the stage with random starts replaced the search's earlier state, for a gain of under 0.5 eV. That earlier state didn't go on to any larger supercell or hybrid, where it could be the lower. ", "To scale any error here, 0.1 eV is 37% of this crystal's gap in HSE06. The tests and other runs of ours that the methods' notes cite mostly used earlier builds of the programs."], "on r²SCAN+rVV10": ["Aligned by the mean electrostatic potential, HSE06's valence-band top lies 0.16 eV below r²SCAN+rVV10's, and its conduction-band bottom 0.08 eV above r²SCAN+rVV10's, whose gap is 0.03 eV with the supercell's settings. Since its bands meet or nearly do, r²SCAN+rVV10's edges needn't be the same states as HSE06's, so whatever rests on them is rough. Unless it is said below, a deep level stays put while those edges move, so its depth changes by that edge's shift.", "With r²SCAN+rVV10, VASP also relaxed the states that are stable or nearly so in a larger supercell, of 100 atoms whose images lie 12.3 Å apart, and corrected them likewise. That changed their energies by −0.11 eV at +1. In that cell they and the perfect crystal were last relaxed with four k-points in place of one, which by itself changed their energies by up to 0.02 eV. The results include those changes, while the structures are the first cell's. Any other charge takes the change of the nearest one that was repeated. Counting from the valence-band top, the first cell alone gave (+1/0) shallow, about 0.011 eV from the conduction-band bottom by a hydrogen-like model. A still larger cell might move the formation energy by up to as much again, either way.", "The level (+1/0) is shallow: no deeper state of its electron was found by a search that began in PBEsol, and a hydrogen-like model with a calculated band mass of 0.28 free-electron masses binds it by roughly 0.011 eV.", "At a charge of +1, it has 2 O at 1.37 Å, and 2 Sn atoms have moved 0.6 to 0.7 Å away from it.", "These energies put the crystal 40 meV per atom above its competing phases of other formulas, so it is taken as level with them, which narrows the chemical potentials' range or fixes them. From its element at 0 K, whatever else that would form, it costs 2.13 eV less.", "With the Fermi level at the valence-band top, the formation energy is 5.46 eV at a charge of −1. By these runs that charge is never stable, and in a larger cell the defect may not keep it.", "O₂ is taken as no richer than at 1000 K and 1 bar, and all else is at 0 K.", "At a charge of +3, where it isn't stable, the last carriers may be the band's own, which only so small a cell holds near the defect.", "The chemical potentials rest on energies at 0 K in r²SCAN+rVV10, by our DFT code, of the elements, the host and any competing phases, each relaxed within its symmetry and searched for lower magnetic states in small cells. Those phases were picked from lists of known and predicted crystals by earlier calculations and learned potentials' estimates, so one may have been missed. Unmeasured cells that seem to be only the host with a little of the guest weren't counted."], "on HSE06": ["Our DFT code then relaxed the perfect cell and five of the defect's structures in HSE06, on the same lattice but without dispersion forces. The perfect cell's atoms moved by up to 0.02 Å, which gained 0.05 eV, and the defect's structures were given the same moves beforehand. The valence-band top and the gap of 0.33 eV are HSE06's by our DFT code for the crystal's own cell, whose atoms were relaxed likewise, but on a k-mesh and with its symmetry kept. That widened the gap by 0.06 eV.", "At each structure's end our DFT code searched for a lower electronic state, with the net spin free. The atoms were held in that search, so it can miss a state that is lower only once they have moved. For the states that count it found none more than 0.03 eV lower.", "With r²SCAN+rVV10, VASP also relaxed the states that are stable or nearly so in a larger supercell, of 100 atoms whose images lie 12.3 Å apart, and corrected them likewise. That changed their energies by −0.11 eV at +1. In that cell they and the perfect crystal were last relaxed with four k-points in place of one, which by itself changed their energies by up to 0.02 eV. HSE06 wasn't run in that cell, and its energies at those charges are given the same changes. Any other charge takes the change of the nearest one that was repeated.", "As the Fermi level rises through the gap, the defect's charge goes from +1 to 0. (+1/0) is shallow: no deeper state of its electron was found, and a hydrogen-like model with a calculated band mass of 0.28 free-electron masses binds it by roughly 0.011 eV. No negative state was found to be stable in the gap.", "Counting from the valence-band top, the study from r²SCAN+rVV10's energies, in HSE06's gap of 0.27 eV on r²SCAN's structure, has (+1/0) shallow, about 0.011 eV from the conduction-band bottom by a hydrogen-like model.", "At a charge of +1, it has 2 O at 1.36 Å, and 2 Sn atoms have moved 0.6 to 0.7 Å away from it.", "The defect's own relaxation in HSE06 gained 0.06 eV at +3, 0.06 eV at +2, 0.02 eV at +1, 0.02 eV at 0 and 0.03 eV at −1.", "A shallow level's depth isn't the hybrid's own, since the model takes the mass and permittivity that the study in r²SCAN used."], "on DD-RSH-CAM": ["Our DFT code then relaxed the perfect cell and five of the defect's structures in DD-RSH-CAM, on the same lattice but without dispersion forces. The perfect cell's atoms moved by up to 0.03 Å, which gained 0.26 eV, and the defect's structures were given the same moves beforehand. The valence-band top and the gap of 0.56 eV are DD-RSH-CAM's by our DFT code for the crystal's own cell, whose atoms were relaxed likewise, but on a k-mesh and with its symmetry kept. That widened the gap by 0.20 eV. DD-RSH-CAM's share of exact exchange falls from 100% at short range to 13% at long range, which is the inverse of the crystal's electronic permittivity, and is half way between at 0.4 Å.", "A charge of +3 isn't counted, since its last carriers may belong to the host, and stay near the defect only in so small a cell. But it may be a real state of the defect.", "At each structure's end our DFT code searched for a lower electronic state, with the net spin free. The atoms were held in that search, so it can miss a state that is lower only once they have moved. For the states that count it found none more than 0.03 eV lower.", "With r²SCAN+rVV10, VASP also relaxed the states that are stable or nearly so in a larger supercell, of 100 atoms whose images lie 12.3 Å apart, and corrected them likewise. That changed their energies by −0.11 eV at +1. In that cell they and the perfect crystal were last relaxed with four k-points in place of one, which by itself changed their energies by up to 0.02 eV. DD-RSH-CAM wasn't run in that cell, and its energies at those charges are given the same changes. Any other charge takes the change of the nearest one that was repeated.", "As the Fermi level rises through the gap, the defect's charge seems to go from +3 to +1, then 0. (+3/+1) isn't settled, and came out 0.02 eV above the valence-band top and 0.54 eV below the conduction-band bottom. It takes more than one electron at once, and there the charge +2 lies at most 0.02 eV higher (which is what a free hole adds to the charge of +1), so the size of any negative U isn't known. (+1/0) is shallow: no deeper state of its electron was found, and a hydrogen-like model with a calculated band mass of 0.28 free-electron masses binds it by roughly 0.011 eV. No negative state was found to be stable in the gap.", "Counting from the valence-band top, the study from r²SCAN+rVV10's energies, in HSE06's gap of 0.3 eV, has (+1/0) shallow, about 0.011 eV from the conduction-band bottom by a hydrogen-like model.", "At a charge of +3, it has 2 O at 1.33 Å, and one Sn atom has moved 0.9 Å away from it. At a charge of +1, it has 2 O at 1.35 Å, and 2 Sn atoms have moved 0.6 to 0.7 Å away from it.", "The defect's own relaxation in DD-RSH-CAM gained 0.10 eV at +3, 0.05 eV at +2, 0.05 eV at +1, 0.05 eV at 0 and 0.06 eV at −1.", "That near the valence-band top, and at so high a charge, (+3/+1) may not lie in the gap at all, given the error of the correction for the cell's size.", "A shallow level's depth isn't the hybrid's own, since the model takes the mass and permittivity that the study in r²SCAN used. In our tests on oxides of Zn, Cd or main-group metals, DD-RSH-CAM's gap was usually wider than the measured one, in nine of them by 0.7 eV on average. So this gap may be too wide, and levels may lie nearer one edge or both than is given."]}, "run_times": ["HSE06 single point, with a search for lower states, in our DFT code (48 atoms): 269 s on 8 vCPUs (Intel Xeon).", "HSE06 relaxation, with a search for lower states, in our DFT code, 6 runs (48 to 49 atoms): 392 to 1,080 s each on 8 vCPUs (Intel Xeon).", "HSE06 band edges of the host in our DFT code (4 atoms): 5 s on 16 vCPUs (AMD EPYC).", "HSE06 relaxation of the host's own cell in our DFT code (4 atoms): 30 s on 8 vCPUs (Intel Xeon).", "HSE06 band edges of the host in our DFT code (4 atoms): 15 s on 8 vCPUs (AMD EPYC).", "DD-RSH-CAM single point, with a search for lower states, in our DFT code (48 atoms): 415 s on 8 vCPUs (Intel Xeon).", "DD-RSH-CAM relaxation, with a search for lower states, in our DFT code, 6 runs (48 to 49 atoms): 260 to 1,130 s each on 8 vCPUs (AMD EPYC, Intel Xeon).", "DD-RSH-CAM band edges of the host in our DFT code (4 atoms): 12 s on 16 vCPUs (AMD EPYC).", "DD-RSH-CAM relaxation of the host's own cell in our DFT code (4 atoms): 20 s on 8 vCPUs (AMD EPYC).", "DD-RSH-CAM band edges of the host in our DFT code (4 atoms): 45 s on 8 vCPUs (Intel Xeon).", "HSE06 single point of a reference in our DFT code (12 atoms): 20 s on 8 vCPUs (AMD EPYC).", "r²SCAN+rVV10 single point, with a search for lower states, in our DFT code, 2 runs (48 to 49 atoms): 35 to 44 s each on 8 vCPUs (AMD EPYC, Intel Xeon).", "r²SCAN+rVV10 single point of a reference in our DFT code (12 atoms): 4 s on 8 vCPUs (AMD EPYC)."]}